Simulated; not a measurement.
{"formula": "VO(HPO4)·2H2O", "space_group": "P2_1/c", "property": "effective masses", "method": {"name": "r²SCAN+U+rVV10 without spin–orbit coupling or phonons, as the bare bands' conductivity masses, averaged over each edge's carriers at 300 K", "program": "The DFT code and BoltzTraP2 26.3.1"}, "notes": ["The layers lie in the bc plane.", "A carrier's mass is the harmonic mean over directions.", "The distance to the next band is the least at one k-point, among the states within 0.1 eV of the edge.", "The moments are held in their order, which a real crystal may have lost at 300 K. Another order, even of nearly the same energy, can halve or double a heavy mass.", "Values are capped at 50 mₑ. A heavier mass is only rough, and the interpolation's noise can make it far too light.", "These masses can depend strongly on the U, and with the same U two codes differed by a quarter in one of our tests. Real carriers in such a crystal may hop as small polarons, which are left out.", "The remaining notes are on the crystal's structure and ground state.", "r²SCAN+U+rVV10 can choose the wrong magnetic order, or give one to a crystal that really has none.", "A U can give moments to a compound with one d electron that really has none, as it does the metal SrVO₃, and VO₂, whose ions really pair."], "caution": "Some of these results are doubtful; see the notes after them.", "values": {"electron_mass_mₑ": 3.9, "electron_masses_by_direction_mₑ": {"along b": 1.3, "at 19° from a": "over 50", "at 19° from the normal to the ab plane": "over 50"}, "electron_mass_within_layers_mₑ": 2.6, "electron_density_of_states_mass_mₑ": 8.9, "effective_density_of_conduction_states_at_300_K_per_cm3": 6.7e+20, "conduction_bottom_at": "Γ", "distance_to_the_next_conduction_band_of_its_spin_eV": 0.16, "hole_mass_mₑ": 44, "hole_masses_by_direction_mₑ": {"along b": 15, "at 2° from c": "over 50", "at 2° from the normal to the bc plane": "over 50"}, "hole_mass_within_layers_mₑ": 30, "hole_density_of_states_mass_mₑ": 19, "effective_density_of_valence_states_at_300_K_per_cm3": 2.1e+21, "valence_top_at": "Γ", "distance_to_the_next_valence_band_of_its_spin_eV": 0.0}, "structure": {"cell": {"a": 7.401, "b": 7.201, "c": 9.448, "beta": 94.39}, "sites": [["V", "4e", 0.024, 0.1405, 0.2539], ["H", "4e", 0.1833, 0.0146, 0.0413], ["H", "4e", 0.337, 0.0232, 0.1685], ["H", "4e", 0.3596, 0.0182, 0.7463], ["H", "4e", 0.4807, 0.6697, 0.8882], ["H", "4e", 0.447, 0.1744, 0.8481], ["P", "4e", 0.2264, 0.6516, 0.988], ["O", "4e", 0.0636, 0.1407, 0.7879], ["O", "4e", 0.1217, 0.6785, 0.428], ["O", "4e", 0.1781, 0.475, 0.9067], ["O", "4e", 0.2049, 0.6338, 0.1471], ["O", "4e", 0.226, 0.0853, 0.1265], ["O", "4e", 0.4353, 0.6939, 0.983], ["O", "4e", 0.4703, 0.0902, 0.7712]], "relaxed_in": "r²SCAN+U+rVV10 (U = 1 eV on V)", "starting_structure": "a measured one from the Crystallography Open Database"}, "ground_state": {"method": "r²SCAN+U+rVV10", "program": "dft", "energy_above_hull_meV_per_atom": 0, "magnetic_order": "antiferromagnetic"}, "notes_on_the_results": {"notes": ["Electrons, whose edge lies at Γ: 1.31 mₑ along b, 920 at 19° from a and 1800 at 19° from the normal to the ab plane, with a harmonic mean of 3.92. Within the layers the mass runs from 1.31 mₑ along b to 1600 along c, with a harmonic mean of 2.62, or 2.55 with the heavier counted as 50. Their density-of-states mass, with all bands and valleys, is 8.94 mₑ. At the edge's own wavevector, the next band of its spin lies 0.17 eV higher. Among the states within 0.1 eV of the edge, that vertical distance falls to about 0.16 eV.", "Holes, whose edge lies at Γ: 15.3 mₑ along b, 550 at 2° from c and over 1400 at 2° from the normal to the bc plane, with a harmonic mean of 44.3. Within the layers the mass runs from 15.3 mₑ along b to 550 along c, with a harmonic mean of 29.8, or 23.5 with the heavier counted as 50. Their density-of-states mass, with all bands and valleys, is 19.1 mₑ. At the edge's own wavevector, the next band of its spin lies 0.13 eV lower. Among the states within 0.1 eV of the edge, that vertical distance falls to zero.", "The gap of these bands, 1.92 eV, is well under HSE06's, 3.55, but HSE06 can overstate the gaps of such compounds, so either may be the nearer.", "A check of the slopes at some points suggests that the interpolation makes the holes about 9% too heavy.", "The remaining notes are on the crystal's structure and ground state.", "Its volume ends 6% smaller than in the measured structure from which it began. The calculation leaves out thermal and zero-point expansion."], "on_the_method": {"known_error": "We have no test on magnets or on bands as narrow as its electrons' and holes', whose masses depend strongly on the functional and the U, and whose real carriers often hop as small polarons."}}, "run_times": {"this_property": ["r²SCAN+U+rVV10 single point with band energies, 6 runs (56 atoms, 80 k-points, spin-polarised): from 66 s (bands at 2 k-points) to 5.2 min (bands at 320 k-points) on 16 vCPUs (AMD EPYC), summing to 21 min.", "BoltzTraP2, band interpolation and Boltzmann transport (56 atoms, 10 bands, 532 irreducible k-points): 6 s on 4 vCPUs (AMD EPYC).", "Together these used 5.6 vCPU-hours."]}}